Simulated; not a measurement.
{"material": "amorphous In₁₆P₁₂Te₇₂", "family": "selector and phase-change alloys", "design": {"base": "Te", "second": "In", "second_percent": 16, "third": "P", "third_percent": 12, "fourth": null, "fourth_percent": 0}, "nominal_atomic_percent": {"In": 16.0, "P": 12.0, "Te": 72.0}, "method": "One cell of this glass, which learned potentials quenched from the melt and DFT then relaxed. One cell's values scatter about the glass's. The melts were cooled under a load, which was chosen to bring six trial glasses near their measured densities. So fast a quench leaves more disorder than a real glass has, and the composition may really crystallise or unmix. VASP then calculated the cells in r²SCAN+rVV10 at one k-point, without spin. A cell counts as relaxed if no force is over 0.15 eV/Å. A learned potential proposes how the ions follow a strain or a field, and directions in which it slides are pinned. That can leave one cell's modulus a fifth too high. The moduli are Voigt's averages, an upper bound. Neighbours are counted within 0.4 Å of the sum of their covalent radii but not across four-membered rings, and their means are over the atoms. The mean bond length averages each kind of bond's median. The formation energy is from the elements' crystals and molecules, whose runs had their own cutoff and k-meshes, with no correction. The electrons' responses are plain r²SCAN's. The spectrum is of independent electrons on a finer mesh, with the empty bands raised by HSE06's shift. Tauc's line is fitted where α is 100,000 to 400,000 per cm. The index is at 1550 nm, from that spectrum alone. The index leaves out the defects' absorption, below the Tauc gap or under 0.25 eV in r²SCAN. A nearly gapless cell's index can be a fifth from the others'.", "check_against_measurements": {"summary": "Against measurements on chalcogenide films and glasses, this method's mean error, and its root-mean-square error in a change, were: density 3% low and 4% (32 cases, and 1 with no value); Young's modulus 14% low and 20% (32 cases); index 7% high and 11% (18 cases); dielectric constant κ 4% high and 24% (8 cases, and 2 with no value); Tauc gap 22% low and 29% (27 cases). Over amorphous materials of all sorts, they were 1% high and 2% for 50 bond lengths, and 1% high and 13% for 53 coordination numbers. Between like materials the Tauc gap did no better than predicting no change. There were too few cases to judge dielectric constant κ. No formation energy or thermal conductivity was compared.", "properties": {"density": {"bar": "met", "least_change_taken_as_resolved": "10%"}, "Young's modulus": {"bar": "missed, with an error in a change of 20%, against a bar of 13% and 44% for predicting no change", "least_change_taken_as_resolved": "22%"}, "refractive index": {"bar": "missed, with an error in a change of 11%, against a bar of 3.5% and 22% for predicting no change", "least_change_taken_as_resolved": "13%"}, "mean bond length": {"bar": "missed, with an error in a change of 2.7% among films, against a bar of 2% and 22% for predicting no change", "least_change_taken_as_resolved": "4%"}, "mean coordination number": {"bar": "missed, with an error in a change of 13% (15% among films), against a bar of 10% and 69% for predicting no change", "least_change_taken_as_resolved": "17%"}}, "failed": {"Tauc gap, between like materials": "an error in a change of 29%, against a bar of 9% and 24% for predicting no change"}}, "atoms_in_the_cell": {"In": 16, "P": 12, "Te": 72}, "density_g_per_cm3": 5.327, "youngs_modulus_gpa": 21.45, "mean_coordination": 2.76, "mean_bond_length_angstrom": 2.772, "formation_energy_ev_per_atom": -0.044, "bulk_modulus_gpa": 15.255, "shear_modulus_gpa": 8.474, "failures": [], "structure_from_the_learned_potential": {"cubic_cell_side_angstrom": 14.944, "positions_angstrom": {"In": [[1.274, 8.589, 12.375], [7.564, 0.8, 7.362], [13.23, 13.901, 14.239], [11.578, 8.283, 3.96], [12.657, 6.466, 7.827], [1.047, 1.558, 11.943], [8.954, 7.46, 7.417], [9.742, 11.299, 13.373], [1.429, 12.562, 11.871], [5.598, 0.336, 2.206], [7.087, 12.018, 1.197], [11.105, 14.78, 8.016], [12.568, 10.77, 1.51], [4.022, 10.491, 0.089], [11.666, 8.656, 10.87], [10.066, 3.476, 7.358]], "P": [[3.52, 5.722, 7.479], [3.183, 7.027, 3.112], [1.444, 4.948, 7.337], [1.732, 7.184, 4.809], [4.742, 6.668, 4.61], [2.979, 4.866, 2.571], [4.467, 4.298, 6.083], [2.835, 3.858, 4.56], [0.085, 3.079, 13.823], [14.63, 1.36, 0.158], [3.488, 7.58, 6.214], [1.109, 5.07, 5.141]], "Te": [[7.032, 8.293, 12.721], [4.676, 11.052, 11.02], [8.137, 4.682, 13.579], [4.314, 3.513, 13.804], [7.433, 12.885, 5.572], [13.883, 2.646, 8.503], [12.29, 14.495, 3.206], [13.96, 8.587, 2.526], [10.972, 7.116, 0.109], [12.713, 4.147, 6.273], [3.24, 14.723, 11.865], [8.406, 2.146, 10.998], [2.439, 1.635, 2.685], [3.554, 11.294, 6.47], [4.901, 10.904, 2.796], [14.017, 0.954, 4.824], [11.773, 2.979, 0.948], [4.749, 7.719, 14.745], [12.823, 10.866, 9.448], [7.366, 11.784, 8.241], [2.109, 14.326, 8.9], [7.972, 14.217, 9.754], [6.269, 6.388, 10.831], [13.27, 12.07, 5.503], [8.679, 5.979, 1.042], [3.578, 13.402, 2.751], [4.662, 12.9, 8.834], [12.906, 5.552, 1.383], [7.458, 3.397, 8.728], [0.711, 10.434, 10.047], [5.566, 12.495, 13.881], [7.394, 9.434, 5.739], [6.381, 7.88, 8.484], [13.876, 4.872, 10.727], [11.251, 2.177, 9.742], [5.983, 2.58, 3.861], [0.453, 7.061, 8.254], [12.676, 3.438, 12.987], [3.294, 8.802, 10.188], [14.312, 13.036, 1.88], [10.713, 12.769, 9.924], [9.036, 9.745, 11.14], [14.795, 9.934, 6.333], [14.642, 2.631, 2.353], [8.103, 14.086, 2.711], [5.44, 4.565, 1.981], [2.464, 6.442, 13.917], [10.152, 10.758, 3.159], [10.773, 14.64, 0.349], [1.766, 10.35, 4.384], [1.327, 10.806, 14.26], [8.324, 2.319, 14.899], [10.487, 6.286, 9.656], [6.718, 7.875, 3.622], [2.02, 13.536, 6.151], [5.121, 0.335, 6.176], [14.063, 14.363, 11.6], [9.895, 1.083, 5.774], [13.618, 7.302, 12.467], [10.932, 5.498, 3.845], [8.652, 9.798, 0.565], [10.305, 12.08, 5.847], [9.008, 13.964, 13.287], [8.644, 5.276, 5.623], [3.608, 2.287, 7.509], [5.771, 1.173, 14.332], [13.779, 14.237, 7.284], [4.614, 3.035, 11.07], [11.434, 8.74, 6.715], [2.011, 3.866, 10.58], [1.971, 0.278, 0.239], [12.525, 11.001, 13.636]]}}, "structure_relaxed_by_dft": {"cubic_cell_side_angstrom": 15.258, "positions_angstrom": {"In": [[0.924, 9.046, 12.961], [7.843, 0.76, 7.799], [13.359, 13.989, 14.696], [11.367, 8.522, 4.28], [12.972, 6.797, 7.828], [1.12, 1.218, 12.385], [9.164, 7.528, 7.861], [9.965, 11.393, 13.791], [1.498, 12.714, 12.345], [5.43, 0.377, 2.333], [7.174, 12.183, 1.221], [11.665, 15.256, 8.443], [12.7, 11.034, 1.916], [4.129, 10.653, 0.035], [11.926, 8.976, 11.021], [10.342, 3.576, 7.608]], "P": [[3.603, 5.868, 7.316], [3.198, 7.174, 2.922], [1.505, 5.207, 7.213], [1.813, 7.359, 4.689], [4.829, 6.769, 4.342], [2.959, 5.02, 2.411], [4.51, 4.406, 5.932], [2.859, 4.023, 4.392], [0.582, 2.926, 14.249], [14.927, 1.361, 0.185], [3.631, 7.702, 5.992], [1.159, 5.263, 5.026]], "Te": [[6.826, 8.779, 13.012], [5.131, 11.382, 10.887], [8.819, 3.87, 13.718], [4.438, 3.586, 14.04], [7.453, 13.1, 5.369], [14.245, 3.129, 8.213], [12.448, 14.995, 3.279], [13.894, 8.8, 3.067], [10.899, 7.021, 14.955], [12.795, 4.516, 6.145], [3.365, 14.773, 12.178], [9.158, 1.617, 11.329], [2.432, 1.655, 2.783], [3.543, 11.618, 6.46], [4.946, 11.075, 2.788], [14.219, 1.226, 4.71], [12.177, 3.222, 1.05], [4.684, 7.882, 14.73], [13.403, 11.074, 9.79], [7.369, 11.816, 8.012], [2.255, 14.628, 9.024], [8.192, 13.955, 9.779], [7.08, 6.397, 11.669], [13.368, 12.498, 5.878], [8.511, 5.953, 0.444], [3.59, 13.551, 2.836], [4.819, 13.432, 8.874], [12.693, 5.962, 1.543], [7.933, 3.176, 9.399], [1.21, 10.458, 10.475], [5.836, 12.49, 14.062], [7.132, 9.217, 6.226], [6.625, 7.434, 9.132], [15.224, 5.576, 11.577], [12.04, 2.431, 9.897], [6.099, 2.706, 3.82], [0.496, 7.372, 8.073], [13.732, 4.001, 13.421], [3.871, 9.212, 9.89], [14.403, 13.348, 2.105], [11.029, 12.918, 9.813], [9.328, 10.034, 11.432], [15.026, 10.472, 6.803], [14.855, 2.857, 2.245], [8.053, 14.403, 2.652], [5.426, 4.613, 1.865], [2.46, 6.739, 13.226], [10.129, 11.034, 3.318], [10.937, 15.098, 0.221], [1.607, 10.579, 4.707], [1.347, 11.166, 14.839], [8.134, 1.959, 0.256], [11.162, 6.386, 9.982], [6.807, 8.195, 3.693], [2.224, 14.001, 6.249], [5.532, 0.521, 6.271], [14.396, 14.386, 12.075], [10.177, 1.069, 6.214], [13.668, 7.8, 12.966], [10.589, 5.79, 3.924], [8.826, 9.971, 0.744], [10.183, 12.569, 5.926], [9.304, 14.087, 13.502], [8.67, 5.363, 6.048], [3.811, 2.479, 7.431], [5.596, 1.083, 14.654], [14.178, 14.814, 7.214], [4.29, 3.374, 11.286], [11.423, 9.077, 7.04], [1.618, 3.261, 10.403], [1.75, 0.009, 0.567], [12.728, 11.132, 14.323]]}}, "run_times": ["melt and quench on a learned NEP in LAMMPS, and an anneal on PET-MAD-S 1.6, 6 runs (100 atoms): 1,036 to 1,091 s each on 4 vCPUs (AMD EPYC).", "r²SCAN+rVV10 relaxation in VASP, 6 runs (100 atoms): 732 to 1,940 s each on 16 vCPUs (AMD EPYC, Intel Xeon).", "r²SCAN response to a field in VASP, 3 runs (100 atoms): 2,922 to 8,655 s each on 16 vCPUs (AMD EPYC).", "r²SCAN+rVV10 force constants in VASP, 3 runs (100 atoms): 562 to 1,053 s each on 16 vCPUs (AMD EPYC).", "r²SCAN+rVV10 elastic constants in VASP, 6 runs (100 atoms): 881 to 2,042 s each on 16 vCPUs (AMD EPYC, Intel Xeon).", "HSE06 levels in VASP, 4 runs (100 atoms): 188 to 295 s each on 16 vCPUs (AMD EPYC, Intel Xeon).", "r²SCAN optical spectrum in VASP, 4 runs (100 atoms): 494 to 813 s each on 16 vCPUs (AMD EPYC, Intel Xeon).", "r²SCAN response to a field in VASP, with no result: 59 s on 16 vCPUs (AMD EPYC)."]}